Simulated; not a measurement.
{"formula": "SrAl2O4", "space_group": "P6_3", "property": "point defect", "of": {"defect": "Mg on Al's site", "site": ["Al", "6c", 0.0201, 0.3364, 0.7045]}, "method": {"name": "r²SCAN supercell at one k-point, searched from several starting structures in PBEsol, corrected for its size, and set against HSE06's band edges", "program": "VASP 6.6.1, with our DFT code for the band edges and the permittivity, and pydefect 0.10.1 for the correction", "known_error": "Twenty-four acceptors' levels were 0.26 eV from measured ones on average, and mostly too deep, and localised holes were up to 0.8 eV too deep; formation energies were 0.5 eV off for Schottky and Frenkel pairs, nearly all in halides, and a like calculation of neutral oxygen vacancies was 0.8 eV off."}, "notes": ["This Mg has no valence electron left to give once the defect's charge is −1, so at +1 the further holes are on the host's atoms. Only the nearest neighbours are listed, so longer bonds may be left out. HSE06 often makes so wide a gap too narrow, by a few tenths of an eV or, in the widest, by over 2 eV, so levels may lie further from one edge or both than is given, and one just inside the true gap may be missed. The edges' error also passes into the formation energies of charged states, and of those with a shallow or localised carrier.", "The remaining notes are on the crystal's structure and ground state.", "A real form can lie above another if it is made at high pressure or temperature. DFT can also misrank two forms, as r²SCAN puts rutile above anatase, and hcp Co above bcc.", "The gap in r²SCAN is typically 20 to 30% too narrow, by our tests."], "caution": "Some of these results are doubtful; see the notes after them.", "structure": {"cell": {"a": 8.905, "c": 8.401}, "sites": [["Sr", "2a", 0, 0, 0], ["Sr", "2b", "1/3", "2/3", 0.0163], ["Sr", "2b", "1/3", "2/3", 0.478], ["Al", "6c", 0.016, 0.3391, 0.3122], ["Al", "6c", 0.0201, 0.3364, 0.7045], ["O", "6c", 0.0935, 0.5514, 0.2397], ["O", "6c", 0.0948, 0.3677, 0.5079], ["O", "6c", 0.1113, 0.231, 0.2202], ["O", "6c", 0.2081, 0.418, 0.8214]], "relaxed_in": "r²SCAN", "starting_structure": "a calculated one from the Materials Project"}, "values": {"host_band_gap_eV": 5.83, "stable_charges": [1, 0, -1], "transition_levels": [{"charges": "+1/0", "above_valence_band_eV": null, "below_conduction_band_eV": null}, {"charges": "0/-1", "above_valence_band_eV": 1.77, "below_conduction_band_eV": 4.06, "kind": "hole localised at the defect"}], "formation_energy_with_fermi_level_at_valence_band_top_eV": {"+1": 1.35, "0": 2.04, "-1": 3.81}, "formation_energy_with_fermi_level_in_mid_gap_eV": 0.9, "growth_for_these_energies": {"favours_the_defect": "most", "chemical_potentials_from_elements_at_0_K_eV": {"Mg": -4.85, "Al": -6.8}, "in_equilibrium_with": ["O₂ gas at 1000 K and 1 bar", "solid Sr₃Al₄O₉ (structure by analogy)", "solid Sr₂Al₆O₁₁ from the Materials Project", "solid MgO from the Materials Project"]}, "unpaired_electrons": {"+1": 0, "0": 1, "-1": 0}, "capture_of_a_carrier": {"charge_before": 0, "captures": "electron", "zero_phonon_line_eV": 4.06, "relaxation_energy_eV": 1.44, "mean_phonon_energy_meV": 60, "huang_rhys_factor": null, "classical_barrier_to_nonradiative_capture_eV": 1.19, "emission_peak_if_radiative_eV": 2.62, "emission_width_at_300_K_eV": 0.76}}, "ground_state": {"method": "r²SCAN", "program": "our DFT code", "energy_above_hull_meV_per_atom": 7, "magnetic_order": "none"}, "notes_on_the_results": {"notes": ["Charges from +1 to −1 were calculated, in a supercell of 126 atoms whose images lie 12.2 Å apart. There, at one mean-value k-point, away from Γ, VASP relaxed 13 defect structures with PBEsol, and then, with r²SCAN, the best at each charge that the defect held. A relaxation stops, often at its first step in the second functional, once it is predicted to gain under 4 meV more in the first or 8 meV in the second, and that gain is counted. One that runs out of steps may have up to 50 meV left. The size correction (after Kumagai and Oba) uses a static permittivity of 10.0 to 10.1 by axis. Of two sites it is on the one that is lowest at a charge of −1, by 0.00 eV in PBEsol. Its other charges were started only there, and on another site its levels may differ.", "Aligned by the mean electrostatic potential, HSE06's valence-band top lies 0.81 eV below r²SCAN's, and its conduction-band bottom 0.21 eV above r²SCAN's, whose gap is 4.80 eV with the supercell's settings. Unless it is said below, a deep level stays put while those edges move, so its depth changes by that edge's shift.", "The level (+1/0) isn't settled, since if the localised hole comes out too deep, it comes out too near the valence band. The crossing (+1/−1) doesn't depend on that, and lies 1.23 eV above the valence-band top. At the level (0/−1) the hole is localised on a single O (one with 1 Al, 1 Mg and 2 Sr neighbours). Its energy is taken from the orbital that it empties, in the distorted cell with that orbital filled, since r²SCAN would spread it out, and moves with the valence-band top from r²SCAN to HSE06.", "At a charge of −1, it has 4 O at 1.92 Å, where Al had 4 O at 1.76 Å. At a charge of +1, it has 4 O at 1.85 to 2.04 Å, where Al had 4 O at 1.76 Å, and lies 0.5 Å off the site, and 3 O atoms have moved 1.3 to 1.6 Å off their sites, and two O have formed a bond of 1.51 Å. At a charge of 0 the defect has the localised hole. 81% of its orbital is on one O, with 8% on another O nearby. The first O's bond to Al, of 1.73 Å, lengthens by 0.07 Å, its bond to Mg, of 1.91 Å, lengthens by 0.08 Å, and its 2 bonds to Sr, of 2.43 to 2.97 Å, lengthen by between 0.19 and 0.58 Å. The O moves 0.35 Å relative to those neighbours.", "At a charge of 0 the defect can capture an electron from the conduction-band bottom, which frees 4.06 eV. The atoms then move, by 5.7 amu^½ Å in mass-weighted distance, and give 1.44 eV to phonons, so the emission peaks at 2.62 eV. Of that relaxation, 0.43 eV is the correction for the cell's size, mostly for the ions' polarisation beyond it. The motion and its forces are only those within the cell. By the forces that set off that motion, the phonons' mean energy is 60 meV, and so the Huang–Rhys factor is 24. That makes the band 0.69 eV wide at half its height in the cold, and 0.76 eV at 300 K. The two states' parabolas cross 1.2 eV up, which is the classical barrier to capture without light. Any error in HSE06's gap passes into these energies. Stiff modes rule the phonons' mean energy, and far softer ones the atoms' motion, so that Huang–Rhys factor can't be trusted. In our tests in GaN, this method's emission peaks were 0.15 to 0.9 eV too low.", "By this method a hole also traps itself in the perfect crystal, by 0.98 eV, so no more than the rest of its depth binds it to the defect.", "These numbers aren't settled, and are only for information. Counted from the valence-band top, the runs put the level (+1/0) at 0.69 eV.", "O₂ is taken as no richer than at 1000 K and 1 bar, and all else is at 0 K. With the Fermi level less than 2.02 eV below the conduction-band bottom its energy is below zero, so it would form until it had pushed the Fermi level back.", "The remaining notes are on the crystal's structure and ground state.", "The crystal lies 7 meV per atom above another structure of this formula, a measured one (COD 2002284) in space group P2_1."]}, "run_times": {"this_property": ["Our DFT code, r²SCAN single point (42 atoms, 3×3×3 k-mesh): 24 s on 4 vCPUs (AMD EPYC).", "Our DFT code, HSE06 single point (42 atoms, 3×3×3 k-mesh): 2.6 min on 16 vCPUs (AMD EPYC).", "Our DFT code, r²SCAN single point with band energies (42 atoms, 4×4×4 k-mesh, bands at 4 k-points): 15 s on 16 vCPUs (AMD EPYC).", "Our DFT code, r²SCAN DFPT Γ-point phonons, permittivity and Born charges with their ground state (42 atoms, 3×3×3 k-mesh, further k-points of its own for the field's response): 3.4 min on 16 vCPUs (AMD EPYC).", "pydefect, finite-size charge corrections, 21 runs: 2 to 7 s each on 4 vCPUs (AMD EPYC), summing to 69 s.", "Its runs, timed or not, include those on the perfect crystal, and any on an element, but not those behind its hull of competing phases."]}}